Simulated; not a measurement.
{"formula": "Ba(H2PO4)2", "space_group": "Pccn", "property": "relaxed structure and formation energy", "method": {"name": "r²SCAN", "program": "dft", "known_error": "On oxides and halides in our tests, it missed measured formation enthalpies by 0.07 eV per atom and volumes by 1% on average. Its competing phases and elements may have used any of our builds. Put on one zero, their energies agreed within 0.13 meV per atom in nine of ten, but about one magnetic run in fifty ended in another state."}, "notes": ["The hull is built from a list of measured and predicted phases of these elements, in the same method. Most of those were relaxed by a learned potential and then loosely by DFT, which in a few left the potential's cell as it was.", "The formation energy leaves out zero-point energy, which matters with so much hydrogen.", "A label such as H1 counts that element's sites, in the structure's order.", "The formation energy is relative to bcc Ba, H₂ molecules, black P (measured enthalpies usually start from red P or else from white P, which lies higher) and O₂ molecules.", "The gap in r²SCAN is typically 20 to 30% too narrow, by our tests."], "caution": "Some of these results are doubtful; see the notes after them.", "values": {"formation_energy_eV_per_atom": -2.09, "energy_above_hull_meV_per_atom": 0, "cohesive_energy_eV_per_atom": 4.82, "band_gap_eV": 6.41, "gap_is_direct": true, "least_direct_gap_eV": 6.41, "density_g_per_cm3": 3.2, "volume_Å3_per_atom": 11.48, "magnetic_order": "none", "dimensions_of_bonding": 3, "is_polar": false, "nearest_neighbours_Å": {"H–O": 1.0, "P–O": 1.5, "Ba–O": 2.67}, "neighbours": {"Ba": "10 O (8 at 2.67 to 2.91 and 2 at 3.29 Å) [2 more O at 3.89 Å]", "H1 and H2": "1 O at 1.00 to 1.01 Å, facing 1 O at 1.56 to 1.64 Å (O–H···O 161 to 169°)", "P": "4 O (1 at 1.50, 1 at 1.51 and 2 at 1.59 Å)", "O1 and O3": "1 H at 1.00 to 1.01 Å, 1 P at 1.59 Å and 1 Ba at 2.82 to 2.91 Å", "O2": "1 P at 1.50 Å and 2 Ba at 2.67 and 2.84 Å", "O4": "1 P at 1.51 Å and 1 Ba at 3.29 Å"}, "shortest_distances_of_other_pairs_Å": {"Ba–P": 3.51}, "lowest_mixture_of_other_formulas": [{"formula": "(H3PO4)2·H2O", "space_group": "P2_1/c", "share_of_atoms": 0.507, "formation_energy_eV_per_atom": -1.527, "structure_is_from": "the Materials Project"}, {"formula": "BaHPO4", "space_group": "Pnma", "share_of_atoms": 0.373, "formation_energy_eV_per_atom": -2.607, "structure_is_from": "the Materials Project"}, {"formula": "BaP2O6", "space_group": "P2_1/c", "share_of_atoms": 0.12, "formation_energy_eV_per_atom": -2.737, "structure_is_from": "the Materials Project"}], "energy_above_that_mixture_meV_per_atom": -15}, "measured": ["Measured at an unlisted temperature: a = 7.793 Å, b = 10.242 Å and c = 8.560 Å (Prelesnik et al., Acta Crystallographica B 34, 76, 1978; COD 2106418). The relaxed volume is 0.8% larger. In the measured cell, the relaxed fractional coordinates put every atom but H within 0.04 Å of its measured place, and every H within 0.34 Å. A measured place of H is often rough, above all where it was found with X-rays, which hardly see H and put it too near the atom that it is bonded to.", "Measured: density 3.21 g/cm³ (orthorhombic, single crystal).", "Measured on Ba(H2PO4)2 (phase not stated): formation enthalpy -3137 kJ/mol, or -2.168 eV/atom (298.15 K).", "Measured on Ba(H2PO4)2 (phase not stated): formation enthalpy -747 kcal/mol, or -2.16 eV/atom (298 K).", "Measured on Ba(H2PO4)2 (phase not stated): formation enthalpy -749.6 kcal/mol (298 K)."], "structure": {"cell": {"a": 7.801, "b": 10.312, "c": 8.559}, "sites": [["Ba", "4c", 0.25, 0.25, 0.0981], ["H", "8e", 0.0861, 0.5817, 0.2013], ["H", "8e", 0.1798, 0.6149, 0.9506], ["P", "8e", 0.0722, 0.5748, 0.7097], ["O", "8e", 0.0312, 0.0722, 0.2504], ["O", "8e", 0.0805, 0.1409, 0.8608], ["O", "8e", 0.0961, 0.6471, 0.8719], ["O", "8e", 0.237, 0.5687, 0.6174]], "relaxed_in": "r²SCAN", "before_relaxation": {"source": "a measured one from the Crystallography Open Database", "space_group": "Pccn", "cell": {"a": 7.793, "b": 10.242, "c": 8.56}, "sites": [["Ba", "4c", 0.25, 0.25, 0.0948], ["H", "8e", 0.06, 0.6, 0.22], ["H", "8e", 0.161, 0.628, 0.919], ["P", "8e", 0.0717, 0.5755, 0.7104], ["O", "8e", 0.0323, 0.0718, 0.2485], ["O", "8e", 0.0807, 0.1414, 0.8592], ["O", "8e", 0.0944, 0.6456, 0.8728], ["O", "8e", 0.2357, 0.5714, 0.6194]]}}, "notes_on_the_results": {"notes": ["DFT reaches this structure both by itself and after a learned potential has taken the relaxation's first steps. No distortion of lower symmetry was looked for, except any that an order of spins or orbitals brings, so the crystal may be unstable against one.", "Through its 10 O, Ba shares edges with 2 Ba and 4 P, and corners with 2 P. Through its 4 O, P shares edges with 2 Ba, and a corner with 1 Ba.", "Learned potentials relaxed some other structures of this formula and put them higher, and DFT didn't calculate them, so one may still be lower. The nearest is in space group P-1, and is estimated to lie about 40 meV per atom higher.", "The relaxed crystal is itself among the listed phases, one from the Materials Project, and the Materials Project or the COD lists a sample in its space group.", "No moments survive from a start with parallel spins.", "The band gap is direct, at Γ."]}, "run_times": {"relaxation_and_ground_state": ["The learned potential PET-MAD, first guess at the structure, which DFT may not use (60 atoms): 22 s on 4 vCPUs (AMD EPYC).", "r²SCAN single point, 3 runs (60 atoms): from 16 s (3×3×3 k-mesh, spin-polarised) to 18 s (72 k-points) on 16 vCPUs (AMD EPYC), summing to 51 s.", "r²SCAN relaxation, 2 runs (60 atoms): 18 s (3×3×3 k-mesh, 5 steps) and 20 s (12 k-points, 9 steps) on 16 vCPUs (AMD EPYC).", "r²SCAN single point with band energies, 2 runs (60 atoms, 3×3×3 k-mesh): 10 s (bands at 4 k-points) and 27 s (bands at 47 k-points) on 16 vCPUs (AMD EPYC).", "Together these used 35 vCPU-minutes."]}}